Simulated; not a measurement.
{"formula": "SrLa2WO7", "space_group": "P2_1/c", "property": "orbital make-up of the electronic states", "method": {"name": "r²SCAN, with Löwdin's projections of the states", "program": "our DFT code", "known_error": "In our tests on 61 crystals, our DFT code and VASP agreed within 0.05 eV on a centre and 1 point on a share nine times in ten, but another choice of orbitals often changes a share by 10 to 60% of itself, and typically moves a centre by 0.1 eV, or by 0.3 for an early metal's d and 0.7 for a metal's p."}, "notes": ["Our DFT code projects the states on free atoms' orbitals, made orthogonal by Löwdin's method, and our own script averages over energy, so counts and shares are approximate.", "A shell's centre is the mean energy of the middle 80% of its filled states, over all its element's atoms, and its marks are the means around their 10% and 90% points. Its count includes its share of the bonds, so a formally empty shell has one too.", "What a shell has below the lowest energy that is counted, as in the 2s bands of N, O and F, is left out, so its count can be short.", "Energies are from the valence-band top, and states are counted down to −12 eV. A shell may have gaps between its marks, so its centre is a mean and needn't be a level. Weight in a distant band can pull a mark far out, and the centre too.", "The shares of the highest filled and the lowest empty state are means over any states that are degenerate with them. Those within 0.3 eV can differ, since a flatter band nearby can outweigh that state.", "The rest of the states lies in shells that aren't named, such as most elements' outer s, or in no orbital, as between the atoms. Most metals' empty p shells aren't projected on, so their neighbours' counts and shares take in part of that weight.", "The empty d shell of Sr is projected on for the shares, and not for the counts.", "The d shells of Sr and La are wide enough to take in part of the neighbours' states, so their weight in the filled states can be too high.", "The f shell of La is empty in the free atom, so its count is mixed in from other states, and its weight in the filled states depends much on the projection.", "r²SCAN puts the empty f levels of La too low, so their share of the lowest empty states can be too high.", "These states are calculated without spin–orbit coupling, which would split W 5d.", "The remaining notes are on the crystal's structure and ground state.", "In a wide-gap oxide of Ti, V, Nb, Ta, Mo or W, the gap in r²SCAN is typically 0 to 15% below the measured edge of absorption, by our tests."], "values": {"filled_shells": {"La 5d": {"electrons_per_atom": 1.1, "centre_eV": -2.25, "lower_mark_eV": -4.3, "upper_mark_eV": -0.8}, "La 4f": {"electrons_per_atom": 0.2, "centre_eV": -1.22, "lower_mark_eV": -3.2, "upper_mark_eV": -0.3}, "W 5d": {"electrons_per_atom": 3.0, "centre_eV": -4.13, "lower_mark_eV": -4.5, "upper_mark_eV": -3.4}, "O 2p": {"electrons_per_atom": 4.9, "centre_eV": -1.9, "lower_mark_eV": -4.2, "upper_mark_eV": -0.4}}, "shares_within_0.3_eV_of_the_valence_band_top_percent": {"O 2p": 91, "La 5d": 2, "La 4f": 2, "Sr 4d": 1, "the rest": 4}, "shares_within_0.3_eV_of_the_conduction_band_bottom_percent": {"W 5d": 58, "O 2p": 24, "La 5d": 7, "La 4f": 4, "Sr 4d": 3, "the rest": 4}, "shares_of_the_highest_filled_state_percent": {"O 2p": 91, "La 5d": 2, "La 4f": 1, "W 5d": 1, "Sr 4d": 1, "the rest": 4}, "shares_of_the_lowest_empty_state_percent": {"W 5d": 58, "O 2p": 21, "La 5d": 7, "La 4f": 4, "Sr 4d": 4, "the rest": 6}}, "structure": {"cell": {"a": 8.849, "b": 5.786, "c": 12.675, "beta": 105.13}, "sites": [["Sr", "4e", 0.011, 0.0142, 0.365], ["La", "4e", 0.2991, 0.515, 0.4173], ["La", "4e", 0.4297, 0.014, 0.6306], ["W", "4e", 0.212, 0.0382, 0.1646], ["O", "4e", 0.0009, 0.5538, 0.3353], ["O", "4e", 0.1809, 0.2441, 0.0359], ["O", "4e", 0.1941, 0.7266, 0.5748], ["O", "4e", 0.2412, 0.1584, 0.7412], ["O", "4e", 0.259, 0.6139, 0.8022], ["O", "4e", 0.4359, 0.0533, 0.178], ["O", "4e", 0.4951, 0.2411, 0.4896]], "relaxed_in": "r²SCAN", "starting_structure": "a calculated one from the Materials Project"}, "ground_state": {"method": "r²SCAN", "program": "our DFT code", "energy_above_hull_meV_per_atom": 0, "magnetic_order": "none"}, "run_times": {"this_property": ["Our DFT code, r²SCAN single point with density of states, 2 runs (44 atoms, 45 k-points, 350-point k-mesh for the density of states): 2.5 to 2.6 min each on 16 vCPUs (AMD EPYC).", "Of these, the runs added for the analysis of the shells (methods run: r²SCAN) used 40 vCPU-minutes.", "Of these, the runs added for the analysis of the band edges (methods run: r²SCAN) used 41 vCPU-minutes.", "A calculation may also rest on runs that weren't added for it."]}}